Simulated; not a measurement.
{"formula": "FeCo2Ni", "space_group": "Cmme", "property": "plasma frequency and Fermi velocity", "method": {"name": "r²SCAN", "program": "The DFT code and BoltzTraP2 26.3.1", "known_error": "In our tests on 28 metals, its plasma frequencies missed the measured ones by 13% in the median and were mostly too high, most of all in the magnets Fe and FeSn, at 1.7 and 2.6 times the measured."}, "notes": ["BoltzTraP2 interpolated the bands from 1000 irreducible k-points. The sums over the Fermi surface are at 300 K, without spin–orbit coupling. The plasma frequency is Drude's, unscreened. All electrons are taken to have one mean free path λ, which isn't calculated. Correlations that make electrons heavier are left out.", "These are the figures of the magnetic order that is given, and can change much with that order.", "The remaining notes are on the crystal's structure and ground state.", "r²SCAN puts the magnetic metals Cr, Fe and Co too low in energy beside many of their compounds, so one that has been made can seem unstable, most of all where that element is among its competing phases.", "r²SCAN can give a metal moments that are too large, or that the real one lacks, and can choose the wrong order."], "caution": "The crystal's structure or ground state is in some doubt; see the notes after the results.", "values": {"plasma_frequency_eV": 6.53, "rms_fermi_velocity_1e5_m_per_s": 6.01, "resistivity_times_mean_free_path_1e-16_ohm_m2": 9.38, "lowest_plasma_frequency_eV": 6.42, "highest_plasma_frequency_eV": 6.63, "resistivity_times_mean_free_path_along_best_axis_1e-16_ohm_m2": 8.68, "resistivity_times_mean_free_path_along_worst_axis_1e-16_ohm_m2": 9.92, "spin_polarisation_of_current_percent": 72}, "structure": {"cell": {"a": 4.99, "b": 6.993, "c": 5.039}, "sites": [["Fe", "4g", 0, 0.25, 0.2581], ["Co", "4a", 0.25, 0, 0], ["Co", "4g", 0, 0.25, 0.7584], ["Ni", "4b", 0.25, 0, 0.5]], "relaxed_in": "r²SCAN", "starting_structure": "a calculated one from the Alexandria database"}, "ground_state": {"method": "r²SCAN", "program": "dft", "energy_above_hull_meV_per_atom": 84, "magnetic_order": "ferromagnetic"}, "notes_on_the_results": {"notes": ["The plasma frequency is 6.63 eV along a, 6.54 along c and 6.42 along b, with a root mean square of 6.53.", "The resistivity times λ is 8.68 × 10⁻¹⁶ Ω m² along a, 9.62 along b and 9.92 along c, with a harmonic mean of 9.38.", "The mean plasma frequency is 6.05 eV for the majority spin and 2.45 eV for the minority spin, which add in squares. In these sums the two spins have 0.13 and 0.37 states per eV and atom, with root-mean-square velocities of 11.0 and 2.62 × 10⁵ m/s. With one relaxation time, the current's spin polarisation is 72%, in favour of the majority spin.", "The remaining notes are on the crystal's structure and ground state.", "Another structure of this formula, one from Alexandria in space group P4/mmm, lies 18 meV per atom below the crystal."]}, "run_times": {"this_property": ["r²SCAN single point with band energies, 7 runs (8 atoms, 1,024 k-points, spin-polarised): from 23 s (bands at 156 k-points) to 53 s (bands at 320 k-points) on 16 vCPUs (Intel Xeon), summing to 4.2 min.", "BoltzTraP2, band interpolation and Boltzmann transport, 3 runs (8 atoms, 14 bands): from 35 s (156 irreducible k-points) to 54 s (1,000 irreducible k-points) on 4 vCPUs (AMD EPYC), summing to 2.1 min.", "Together these used 75 vCPU-minutes."]}}